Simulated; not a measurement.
{"formula": "Pd3AuBi6Sb2", "space_group": "R-3", "property": "orbital make-up of the electronic states", "method": {"name": "r²SCAN+rVV10, with Löwdin's projections of the states", "program": "our DFT code", "known_error": "In our tests on 61 crystals, our DFT code and VASP agreed within 0.05 eV on a centre and 1 point on a share nine times in ten, but another choice of orbitals often changes a share by 10 to 60% of itself, and typically moves a centre by 0.1 eV, or by 0.3 for an early metal's d and 0.7 for a metal's p."}, "notes": ["Our DFT code projects the states on free atoms' orbitals, made orthogonal by Löwdin's method, and our own script averages over energy, so counts and shares are approximate.", "A shell's centre is the mean energy of the middle 80% of its filled states, over all its element's atoms, and its marks are the means around their 10% and 90% points. Its count includes its share of the bonds, so a formally empty shell has one too.", "Energies are from the Fermi level, and states are counted down to −12 eV, or −17 for Bi 6s, Bi 6p, Sb 5s and Sb 5p. A shell may have gaps between its marks, so its centre is a mean and needn't be a level. Weight in a distant band can pull a mark far out, and the centre too.", "Densities of states are of both spins, and are converged to about 5%, except beside narrow peaks and in dips. Those at the Fermi level are averaged over about 0.1 eV, so beside a steep edge they take in its tail.", "The rest of the states lies in shells that aren't named, such as most elements' outer s, or in no orbital, as between the atoms. Most metals' empty p shells aren't projected on, so their neighbours' counts and shares take in part of that weight.", "These states are calculated without spin–orbit coupling, which would split Au 5d, Bi 6p and Sb 5p."], "values": {"filled_shells": {"Pd 4d": {"electrons_per_atom": 9.2, "centre_eV": -3.59, "lower_mark_eV": -4.8, "upper_mark_eV": -2.4}, "Au 5d": {"electrons_per_atom": 9.5, "centre_eV": -5.26, "lower_mark_eV": -5.8, "upper_mark_eV": -4.0}, "Bi 6s": {"electrons_per_atom": 1.8, "centre_eV": -11.02, "lower_mark_eV": -12.5, "upper_mark_eV": -5.7}, "Bi 6p": {"electrons_per_atom": 3.1, "centre_eV": -2.98, "lower_mark_eV": -6.5, "upper_mark_eV": -0.6}, "Sb 5s": {"electrons_per_atom": 1.7, "centre_eV": -9.29, "lower_mark_eV": -10.9, "upper_mark_eV": -4.3}, "Sb 5p": {"electrons_per_atom": 3.3, "centre_eV": -3.01, "lower_mark_eV": -6.0, "upper_mark_eV": -0.8}}, "states_at_the_fermi_level_per_eV_per_atom": 0.39, "mean_states_per_eV_per_atom_in_ranges_from_the_fermi_level": {"−1.5 to 0 eV": 0.49, "−0.3 to 0 eV": 0.31, "0 to 0.3 eV": 0.5, "0 to 1.5 eV": 0.42}, "shares_at_the_fermi_level_percent": {"Bi 6p": 57, "Sb 5p": 15, "Pd 4d": 12, "Bi 6s": 6, "Au 5d": 2, "Sb 5s": 2, "the rest": 6}, "states_at_the_fermi_level_per_eV_per_atom_of_its_element": {"Pd 4d": 0.19, "Au 5d": 0.096, "Bi 6s": 0.045, "Bi 6p": 0.45, "Sb 5s": 0.043, "Sb 5p": 0.35}}, "structure": {"cell": {"a": 9.386, "c": 11.961}, "sites": [["Pd", "9d", 0.5, 0, 0.5], ["Au", "3b", 0, 0, 0.5], ["Bi", "18f", 0.0104, 0.2601, 0.6279], ["Sb", "6c", 0, 0, 0.1232]], "relaxed_in": "r²SCAN+rVV10", "starting_structure": "a calculated one, made by putting other elements into a structure from the Materials Project or the Crystallography Open Database and relaxing it with the learned potential PET-OMat"}, "ground_state": {"method": "r²SCAN+rVV10", "program": "our DFT code", "energy_above_hull_meV_per_atom": 26, "magnetic_order": "none"}, "notes_on_the_results": {"notes": ["Within 1.5 eV of the Fermi level the density of states, per eV and atom and averaged over about 0.1 eV, is highest (0.73) at −0.75 eV. Within 1.5 eV of the Fermi level it is lowest (0.28) at −0.20 eV."]}, "run_times": {"this_property": ["Our DFT code, r²SCAN+rVV10 single point with density of states (12 atoms, 6×6×6 k-mesh, 10×10×10 k-mesh for the density of states): 45 s on 16 vCPUs (AMD EPYC)."]}}